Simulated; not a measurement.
{"formula": "SrPb2CdCl8", "space_group": "P2/m", "property": "relaxed structure and formation energy", "method": {"name": "r²SCAN+rVV10", "program": "dft"}, "notes": ["A learned potential took the relaxation's first steps, and DFT finished it. No distortion of lower symmetry was looked for, except any that an order of spins or orbitals brings, so the crystal may be unstable against one.", "The values with spin–orbit coupling rest on a further run, with no atom moved. All the others leave it out. In our tests on four compounds of Pb, formation energies lay 0.12 eV per atom below measured enthalpies on average without the coupling, and 0.03 below with it.", "The hull is built from a list of measured and predicted phases of these elements, in the same method. Most of those were relaxed by a learned potential and then loosely by DFT, which in a few left the potential's cell as it was.", "Without spin–orbit coupling, which lowers free atoms of Tl, Pb, Bi and Po, the cohesive energy is too high.", "A label such as Cl1 counts that element's sites, in the structure's order.", "Our list of phases has no other structure of this formula, so none was compared.", "Without spin–orbit coupling, the gap in r²SCAN+rVV10 of a halide of Tl or Pb is typically about 10% too narrow.", "With spin–orbit coupling a gap in r²SCAN+rVV10 is usually too narrow, so it needn't be nearer the real one than the gap without."], "structure": {"cell": {"a": 6.387, "b": 8.515, "c": 6.548, "beta": 90.05}, "sites": [["Sr", "1a", 0, 0, 0], ["Pb", "2l", 0.5, 0.2606, 0.5], ["Cd", "1b", 0, 0.5, 0], ["Cl", "2m", 0.2515, 0, 0.639], ["Cl", "2n", 0.2292, 0.5, 0.6647], ["Cl", "4o", 0.2383, 0.27, 0.1401]], "relaxed_in": "r²SCAN+rVV10", "before_relaxation": {"source": "a calculated one from the Alexandria database", "space_group": "P2/m", "cell": {"a": 6.505, "b": 8.665, "c": 6.736, "beta": 90.33}, "sites": [["Sr", "1a", 0, 0, 0], ["Pb", "2l", 0.5, 0.2598, 0.5], ["Cd", "1b", 0, 0.5, 0], ["Cl", "2m", 0.2693, 0, 0.659], ["Cl", "2n", 0.2497, 0.5, 0.6802], ["Cl", "4o", 0.2223, 0.2689, 0.1561]]}}, "values": {"formation_energy_eV_per_atom": -1.751, "energy_above_hull_meV_per_atom": 71, "cohesive_energy_eV_per_atom": 3.42, "band_gap_eV": 3.63, "gap_is_direct": false, "least_direct_gap_eV": 3.75, "density_g_per_cm3": 4.19, "volume_Å3_per_atom": 29.68, "magnetic_order": "none", "formation_energy_with_spin_orbit_eV_per_atom": -1.697, "band_gap_with_spin_orbit_eV": 3.2, "least_direct_gap_with_spin_orbit_eV": 3.2, "dimensions_of_bonding": 3, "is_polar": false, "nearest_neighbours_Å": {"Cd–Cl": 2.64, "Sr–Cl": 2.86, "Pb–Cl": 2.88}, "neighbours": {"Sr": "6 Cl (2 at 2.86 and 4 at 2.91 Å) [SrCl₆ octahedron, angles 75 to 105°]", "Pb": "6 Cl (4 at 2.88 and 2 at 2.89 Å) [PbCl₆ octahedron, angles 79 to 95°]", "Cd": "6 Cl at 2.64 Å [CdCl₆ octahedron, angles 84 to 96°]", "Cl1": "1 Sr at 2.86 Å and 2 Pb at 2.88 Å", "Cl2": "1 Cd at 2.64 Å and 2 Pb at 2.88 Å", "Cl3": "1 Cd at 2.64 Å, 1 Pb at 2.89 Å and 1 Sr at 2.91 Å"}, "lowest_mixture_of_other_formulas": [{"formula": "PbCl2", "space_group": "Pnma", "share_of_atoms": 0.5, "formation_energy_eV_per_atom": -1.464, "structure_is_from": "the Materials Project"}, {"formula": "CdCl2", "space_group": "R-3m", "share_of_atoms": 0.25, "formation_energy_eV_per_atom": -1.429, "structure_is_from": "the Materials Project"}, {"formula": "SrCl2", "space_group": "Pnma", "share_of_atoms": 0.25, "formation_energy_eV_per_atom": -2.932, "structure_is_by_analogy": true}], "energy_above_that_mixture_meV_per_atom": 71}, "notes_on_the_results": {"notes": ["Through its 6 Cl, Sr shares edges with 2 Cd, and corners with 8 Pb. Through its 6 Cl, Pb shares edges with 2 Pb, and corners with 4 Sr and 4 Cd. Through its 6 Cl, Cd shares edges with 2 Sr, and corners with 8 Pb.", "The formation energy is relative to fcc Sr (ferromagnetic in r²SCAN+rVV10, unlike the real metal; the moments lower that metal by about 8 meV per Sr atom), fcc Pb, hcp Cd and Cl₂ molecules.", "The SrCl₂ in the mixture lies 9 meV per atom below a measured form, which is in space group Fm-3m (COD 1541509).", "No moments survive from a start with parallel spins.", "The band gap is indirect, from the zone-boundary point k = (0.5, 0, 0) to a point near k = (0.3, 0, 0.35). The least direct gap lies at the zone-boundary point k = (0.5, 0, 0). Here k is in the reciprocal axes of the conventional cell."], "on_the_method": {"known_error": "On compounds with a large volume per atom in our tests, it missed measured formation enthalpies by 0.06 eV per atom and volumes by 1.7% on average. Its competing phases and elements may have used any of our builds. Put on one zero, their energies agreed within 0.13 meV per atom in nine of ten, but about one magnetic run in fifty ended in another state."}}, "run_times": {"relaxation_and_ground_state": ["The learned potential PET-MAD, first guess at the structure, which DFT may not use (12 atoms): 19 s on 4 vCPUs (Intel Xeon).", "r²SCAN+rVV10 single point, 2 runs (12 atoms): 9 s (3×3×3 k-mesh) and 27 s (36 k-points, spin-polarised) on 4 vCPUs (Intel Xeon).", "r²SCAN+rVV10 single point (12 atoms, 96 k-points): 9 s on 16 vCPUs (Intel Xeon).", "r²SCAN+rVV10 relaxation (12 atoms, 36 k-points, 5 steps): 11 s on 16 vCPUs (Intel Xeon).", "r²SCAN+rVV10 single point with band energies, 2 runs (12 atoms, 36 k-points): 4 s (bands at 38 k-points) and 15 s (bands at 88 k-points) on 16 vCPUs.", "r²SCAN+rVV10 single point with band energies (12 atoms, 36 k-points, bands at 20 k-points): 18 s on 4 vCPUs (Intel Xeon).", "r²SCAN+rVV10+SOC single point with band energies, 2 runs (12 atoms, 3×3×3 k-mesh): 12 s (with a search for the band edges over many further k-points) and 17 s (bands at 12 k-points) on 16 vCPUs.", "Together these used 23 vCPU-minutes."]}}